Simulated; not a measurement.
{"formula": "Cs2LiCrS4", "space_group": "Fddd", "property": "electric field gradients and quadrupole couplings", "method": {"name": "r²SCAN+rVV10", "program": "dft", "known_error": "In our tests on 74 crystals, none a known magnet or with a U, 83 quadrupole couplings lay typically 10% from the measured ones, but small ones can be far off, and in four salts with nearly degenerate d orbitals Fe's Mössbauer splittings were mostly 1.6 to 3 times too large."}, "notes": ["The gradients are for atoms at rest. Vzz is the tensor's principal value of largest size. A coupling is the size of eQVzz/h, for the isotope's tabulated quadrupole moment Q (Stone, IAEA, INDC(NDS)-0833, 2021).", "The gradients are those of the magnetic state, whose order, uneven filling of the orbitals or slight distortion can give a site a gradient or an asymmetry that the structure's symmetry forbids. Where it makes a site's atoms differ, the largest is given. An NQR line leaves out the hyperfine field of that order, which would split it.", "The remaining notes are on the crystal's structure and ground state.", "Without a U, r²SCAN+rVV10 can turn an insulating sulfide or selenide with moments into a metal, as r²SCAN did GaV₄S₈ in our tests, though most such metals had no gap in HSE06 either.", "r²SCAN+rVV10 can give a metal moments that are too large, or that the real one lacks, and can choose the wrong order."], "caution": "Some of these results are doubtful; see the notes after them.", "structure": {"origin_choice": 2, "cell": {"a": 5.738, "b": 13.416, "c": 24.109}, "sites": [["Cs", "16g", 0.125, 0.125, 0.3003], ["Li", "8a", 0.125, 0.125, 0.125], ["Cr", "8b", 0.125, 0.125, 0.625], ["S", "32h", 0.0925, 0.2838, 0.8249]], "relaxed_in": "r²SCAN+rVV10", "starting_structure": "a calculated one from the Alexandria database"}, "values": {"sites": {"Cs": {"Vzz_1e21_V_per_m2": -8.19, "asymmetry": 0.94, "isotope": "133Cs", "quadrupole_coupling_size_MHz": 0.679, "highest_NQR_line_MHz": 0.132}, "Li": {"Vzz_1e21_V_per_m2": -0.04, "asymmetry": 0.39, "Vzz_axis": "along a", "isotope": "7Li", "quadrupole_coupling_size_MHz": 0.043, "highest_NQR_line_MHz": 0.022}, "Cr": {"Vzz_1e21_V_per_m2": -4.01, "asymmetry": 0.68, "isotope": "53Cr", "quadrupole_coupling_size_MHz": 14.5, "highest_NQR_line_MHz": 7.82}, "S": {"Vzz_1e21_V_per_m2": 3.69, "asymmetry": 0.81, "isotope": "33S", "quadrupole_coupling_size_MHz": 6.2, "highest_NQR_line_MHz": 3.42}}}, "ground_state": {"method": "r²SCAN+rVV10", "program": "dft", "energy_above_hull_meV_per_atom": 66, "magnetic_order": "ferromagnetic"}, "notes_on_the_results": {"notes": ["At Cs, Cr and S, a coarser mesh of k-points may change the gradient by up to a quarter, or by 0.04 × 10²¹ V/m² where it is small.", "Where the asymmetry is near 1, Vzz's sign and axis say little."]}, "run_times": {"this_property": ["r²SCAN+rVV10 single point with electric field gradients, 2 runs (16 atoms, spin-polarised): 59 s (225 k-points) and 87 s (540 k-points) on 16 vCPUs (Intel Xeon)."]}}